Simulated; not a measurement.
{"formula": "Sr2Pd6InSi", "space_group": "C2/m", "property": "orbital make-up of the electronic states", "method": {"name": "r²SCAN, with Löwdin's projections of the states", "program": "our DFT code", "known_error": "In our tests on 61 crystals, our DFT code and VASP agreed within 0.05 eV on a centre and 1 point on a share nine times in ten, but another choice of orbitals often changes a share by 10 to 60% of itself, and typically moves a centre by 0.1 eV, or by 0.3 for an early metal's d and 0.7 for a metal's p."}, "notes": ["Our DFT code projects the states on free atoms' orbitals, made orthogonal by Löwdin's method, and our own script averages over energy, so counts and shares are approximate.", "A shell's centre is the mean energy of the middle 80% of its filled states, over all its element's atoms, and its marks are the means around their 10% and 90% points. Its count includes its share of the bonds, so a formally empty shell has one too.", "Energies are from the Fermi level, and states are counted down to −12 eV, or −17 for In 5s, In 5p and Si 3p. A shell may have gaps between its marks, so its centre is a mean and needn't be a level. Weight in a distant band can pull a mark far out, and the centre too.", "Densities of states are of both spins, and are converged to about 5%, except beside narrow peaks and in dips. Those at the Fermi level are averaged over about 0.1 eV, so beside a steep edge they take in its tail.", "The rest of the states lies in shells that aren't named, such as most elements' outer s, or in no orbital, as between the atoms. Most metals' empty p shells aren't projected on, so their neighbours' counts and shares take in part of that weight.", "The empty d shell of Sr is projected on for the shares, and not for the counts.", "The d shell of Sr is wide enough to take in part of the neighbours' states, so its weight at the Fermi level can be too high.", "These states are calculated without spin–orbit coupling, which would split In 5p."], "structure": {"cell": {"a": 11.717, "b": 5.694, "c": 8.242, "beta": 128.44}, "sites": [["Sr", "4i", 0.2562, 0, 0.7927], ["Pd", "4i", 0.2537, 0, 0.385], ["Pd", "8j", 0.0199, 0.2456, 0.2937], ["In", "2a", 0, 0, 0], ["Si", "2d", 0, 0.5, 0.5]], "relaxed_in": "r²SCAN", "starting_structure": "a calculated one from the Alexandria database"}, "values": {"filled_shells": {"Pd 4d": {"electrons_per_atom": 9.5, "centre_eV": -2.89, "lower_mark_eV": -4.5, "upper_mark_eV": -1.6}, "In 5s": {"electrons_per_atom": 1.3, "centre_eV": -6.05, "lower_mark_eV": -7.1, "upper_mark_eV": -2.2}, "In 5p": {"electrons_per_atom": 2.3, "centre_eV": -2.45, "lower_mark_eV": -4.7, "upper_mark_eV": -0.5}, "Si 3p": {"electrons_per_atom": 2.8, "centre_eV": -3.63, "lower_mark_eV": -5.7, "upper_mark_eV": -0.5}}, "states_at_the_fermi_level_per_eV_per_atom": 0.31, "mean_states_per_eV_per_atom_in_ranges_from_the_fermi_level": {"−1.5 to 0 eV": 0.49, "−0.3 to 0 eV": 0.25, "0 to 0.3 eV": 0.39, "0 to 1.5 eV": 0.38}, "shares_at_the_fermi_level_percent": {"Pd 4d": 32, "Si 3p": 15, "In 5p": 14, "Sr 4d": 12, "In 5s": 1, "the rest": 27}, "states_at_the_fermi_level_per_eV_per_atom_of_its_element": {"Sr 4d": 0.18, "Pd 4d": 0.16, "In 5s": 0.038, "In 5p": 0.44, "Si 3p": 0.46}}, "ground_state": {"method": "r²SCAN", "program": "our DFT code", "energy_above_hull_meV_per_atom": 84, "magnetic_order": "none"}, "notes_on_the_results": {"notes": ["Within 1.5 eV of the Fermi level the density of states, per eV and atom and averaged over about 0.1 eV, is highest (1.15) at the lower end of that range. Within 1.5 eV of the Fermi level it is lowest (0.24) at −0.20 eV."]}, "run_times": {"this_property": ["Our DFT code, r²SCAN single point with density of states, 2 runs (10 atoms, 8×8×8 k-mesh, 14×14×14 k-mesh for the density of states): 74 to 87 s each on 16 vCPUs (AMD EPYC).", "Of these, the runs added for the analysis of the shells (methods run: r²SCAN) used 23 vCPU-minutes.", "Of these, the runs added for the analysis of the Fermi level (methods run: r²SCAN) used 20 vCPU-minutes.", "A calculation may also rest on runs that weren't added for it."]}}